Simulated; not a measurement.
{"formula": "YZrIrO6", "space_group": "P-31c", "property": "band gap", "method": {"name": "HSE06, without phonons or spin–orbit coupling", "program": "dft", "known_error": "In our one test on a magnet of a 4d or 5d metal HSE06's gap was about 2 eV wider than the measured one, and in 44 magnetic insulators of 3d metals it missed by 0.7 eV on average."}, "notes": ["HSE06's band edges were sought on its k-mesh, at points where the ground state's bands lie at or near their edges, and where its own levels pointed to a narrower gap. So a place that symmetry doesn't fix is usually taken from those bands, and is only rough.", "Spin–orbit coupling, which is left out, may change this gap.", "An atomic sphere holds only a third to three quarters of a 4d or 5d ion's spin.", "Coordinates of k are in the reciprocal axes of the conventional cell.", "The remaining notes are on the crystal's structure and ground state.", "The magnetic orders were compared without spin–orbit coupling, which is strong on Ir, and can change which is lowest.", "r²SCAN can choose the wrong magnetic order, or give one to a crystal that really has none."], "caution": "Some of these results are doubtful; see the notes after them.", "structure": {"cell": {"a": 5.265, "c": 9.784}, "sites": [["Y", "2b", 0, 0, 0], ["Zr", "2c", "1/3", "2/3", 0.25], ["Ir", "2d", "2/3", "1/3", 0.25], ["O", "12i", 0.0187, 0.3609, 0.6371]], "relaxed_in": "r²SCAN", "starting_structure": "a calculated one from the Alexandria database"}, "values": {"band_gap_eV": 1.58, "gap_type": "direct", "valence_top_at": "near k = (0.49, −0.25, 0.42)", "conduction_bottom_at": "near k = (0.49, −0.25, 0.42)", "least_direct_gap_eV": 1.58, "band_gap_with_spin_orbit_eV": null, "sizes_of_the_largest_moments_within_atomic_spheres_μB": {"Ir": 0.9, "O": 0.18}}, "ground_state": {"method": "r²SCAN", "program": "dft", "energy_above_hull_meV_per_atom": 103, "band_gap_eV": 0.37, "band_gap_with_spin_orbit_eV": 0.28, "magnetic_order": "antiferromagnetic"}, "notes_on_the_results": {"notes": ["The conduction bands are as low at Γ, to within 0.01 eV.", "HSE06 can hold up moments and open a false gap in a compound of a 4d or 5d metal that is really a metal, as many ruthenates and molybdates are.", "HSE06 with spin–orbit coupling isn't set up here for magnets. The change that the coupling makes in r²SCAN would leave a gap of 1.49 eV, but what it does to this partly filled shell there needn't hold in HSE06.", "The remaining notes are on the crystal's structure and ground state.", "A distortion to a lower symmetry strains the crystal by up to 0.7% and shifts atoms by up to 0.08 Å, which is averaged out in the structure that is given.", "By the formula's charges, its Ir has four 5d electrons, and in an octahedron spin–orbit coupling usually leaves such an ion with no moment (J = 0). So the real crystal may well have no moments on Ir, and no order of them. In our tests K₂OsBr₆ and Ba₂YIrO₆ kept their moments even with the coupling, though both are really non-magnetic (Warzanowski et al., doi:10.1103/PhysRevB.108.125120, 2023; and Hammerath et al., arXiv:1707.06027, 2017)."]}, "run_times": {"this_property": ["HSE06 single point with band energies (18 atoms, 32 k-points, bands at 2 k-points, spin-polarised): 58 s on 16 vCPUs (AMD EPYC)."]}}